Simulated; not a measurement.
{"formula": "HfIr2Al3", "space_group": "Pmc2_1", "property": "plasma frequency and Fermi velocity", "method": {"name": "r²SCAN", "program": "The DFT code and BoltzTraP2 26.3.1", "known_error": "In our tests on 28 metals, its plasma frequencies missed the measured ones by 13% in the median and were mostly too high, most of all in the magnets Fe and FeSn, at 1.7 and 2.6 times the measured."}, "notes": ["BoltzTraP2 interpolated the bands from 196 irreducible k-points. The sums over the Fermi surface are at 300 K, without spin–orbit coupling. The plasma frequency is Drude's, unscreened. All electrons are taken to have one mean free path λ, which isn't calculated. Correlations that make electrons heavier are left out."], "values": {"plasma_frequency_eV": 3.11, "rms_fermi_velocity_1e5_m_per_s": 4.3, "resistivity_times_mean_free_path_1e-16_ohm_m2": 23.3, "lowest_plasma_frequency_eV": 2.78, "highest_plasma_frequency_eV": 3.62, "resistivity_times_mean_free_path_along_best_axis_1e-16_ohm_m2": 17.4, "resistivity_times_mean_free_path_along_worst_axis_1e-16_ohm_m2": 30.5}, "structure": {"cell": {"a": 3.046, "b": 8.446, "c": 7.307}, "sites": [["Hf", "2a", 0, 0.0984, 0], ["Ir", "2a", 0, 0.3831, 0.1997], ["Ir", "2b", 0.5, 0.1257, 0.6917], ["Al", "2a", 0, 0.3407, 0.5685], ["Al", "2b", 0.5, 0.1674, 0.3353], ["Al", "2b", 0.5, 0.4057, 0.8888]], "relaxed_in": "r²SCAN", "starting_structure": "a calculated one from the Alexandria database"}, "ground_state": {"method": "r²SCAN", "program": "dft", "energy_above_hull_meV_per_atom": 109, "magnetic_order": "none"}, "notes_on_the_results": {"notes": ["The plasma frequency is 3.62 eV along c, 2.85 along a and 2.78 along b, with a root mean square of 3.11. On their own k-mesh, these sums have 0.31 states per eV and atom at the Fermi level.", "The resistivity times λ is 17.4 × 10⁻¹⁶ Ω m² along c, 26.0 along a and 30.5 along b, with a harmonic mean of 23.3."]}, "run_times": {"this_property": ["r²SCAN single point with band energies, 3 runs (12 atoms, 240 k-points): from 10 s (bands at 84 k-points) to 51 s (bands at 320 k-points) on 16 vCPUs, summing to 88 s.", "BoltzTraP2, band interpolation and Boltzmann transport, 2 runs (12 atoms, 6 bands): 3 s (84 irreducible k-points) and 3 s (196 irreducible k-points) on 4 vCPUs (Intel Xeon).", "Together these used 24 vCPU-minutes."]}}